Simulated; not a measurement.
{"formula": "SnWO4", "space_group": "Pnna", "property": "Raman spectrum", "method": {"name": "harmonic modes at Γ, from force constants, Born charges and Raman tensors by perturbation theory in r²SCAN, with Placzek's formula for a powder's areas at 532 nm and 300 K, off resonance", "program": "The DFT code, with our own scripts for the modes, their symmetries and their areas", "known_error": "In our tests on 40 insulators, half of 110 measured Raman lines were met within 1.4%, and nine in ten within 7%; the line of largest area was the one that is measured strongest in 8 of 10 crystals (whose spectra we took from memory), and no efficiency was set against a measured one."}, "notes": ["Strongest means of largest area. Widths aren't calculated, and a narrow line may stand taller.", "Only a few kinds of bond are examined in naming a mode's motion, so it may also stretch others.", "The values leave out spin–orbit coupling.", "The remaining notes are on the crystal's structure and ground state.", "The gap in r²SCAN is typically 20 to 30% too narrow, by our tests."], "caution": "Some of these results are doubtful; see the notes after them.", "structure": {"cell": {"a": 5.629, "b": 11.713, "c": 5.018}, "sites": [["Sn", "4c", 0.25, 0, 0.2132], ["W", "4d", 0.6616, 0.25, 0.25], ["O", "8e", 0.0965, 0.1049, 0.8988], ["O", "8e", 0.1311, 0.7036, 0.999]], "relaxed_in": "r²SCAN", "starting_structure": "a measured one from the Crystallography Open Database"}, "values": {"lines_allowed_by_symmetry": 36, "strongest_line_cm-1": 766, "strongest_line_percent_of_area": 52, "strongest_line_efficiency_1e-9_per_cm_per_sr": 9900, "total_efficiency_1e-9_per_cm_per_sr": 19000, "lines": [{"frequency_cm-1": 51, "symmetry": "B2g", "area_percent_of_strongest": "<1", "kinetic_energy_and_motion": "Sn 53%, W 29%, O 18%"}, {"frequency_cm-1": 63, "symmetry": "Ag", "area_percent_of_strongest": 24, "kinetic_energy_and_motion": "W 82%, O 18%"}, {"frequency_cm-1": 76, "symmetry": "B1g", "area_percent_of_strongest": "<1", "kinetic_energy_and_motion": "O 92%"}, {"frequency_cm-1": 76, "symmetry": "B2g", "area_percent_of_strongest": "<1", "kinetic_energy_and_motion": "Sn 47%, W 46%"}, {"frequency_cm-1": 82, "symmetry": "B3g", "area_percent_of_strongest": "<1", "kinetic_energy_and_motion": "Sn 99%"}, {"frequency_cm-1": 104, "symmetry": "B1g", "area_percent_of_strongest": "<1", "kinetic_energy_and_motion": "W 56%, Sn 26%, O 17%"}, {"frequency_cm-1": 105, "symmetry": "B2g", "area_percent_of_strongest": 4, "kinetic_energy_and_motion": "Sn 72%, W 26%"}, {"frequency_cm-1": 138, "symmetry": "B3g", "area_percent_of_strongest": "<1", "kinetic_energy_and_motion": "Sn 93%"}, {"frequency_cm-1": 146, "symmetry": "B1g", "area_percent_of_strongest": "<1", "kinetic_energy_and_motion": "Sn 50%, W 38%"}, {"frequency_cm-1": 151, "symmetry": "Ag", "area_percent_of_strongest": 1, "kinetic_energy_and_motion": "Sn 91%"}, {"frequency_cm-1": 161, "symmetry": "B2g", "area_percent_of_strongest": 2, "kinetic_energy_and_motion": "O 46%, W 40%"}, {"frequency_cm-1": 199, "symmetry": "B2g", "area_percent_of_strongest": 5, "kinetic_energy_and_motion": "O 95%"}, {"frequency_cm-1": 205, "symmetry": "B3g", "area_percent_of_strongest": "<1", "kinetic_energy_and_motion": "W 73%, O 22%"}, {"frequency_cm-1": 206, "symmetry": "Ag", "area_percent_of_strongest": 3, "kinetic_energy_and_motion": "O 91%"}, {"frequency_cm-1": 213, "symmetry": "B1g", "area_percent_of_strongest": "<1", "kinetic_energy_and_motion": "W 59%, Sn 23%, O 18%"}, {"frequency_cm-1": 252, "symmetry": "B2g", "area_percent_of_strongest": 1, "kinetic_energy_and_motion": "O 52%, W 38%"}, {"frequency_cm-1": 279, "symmetry": "B3g", "area_percent_of_strongest": 2, "kinetic_energy_and_motion": "O 99%"}, {"frequency_cm-1": 295, "symmetry": "B1g", "area_percent_of_strongest": 3, "kinetic_energy_and_motion": "O 93%"}, {"frequency_cm-1": 305, "symmetry": "Ag", "area_percent_of_strongest": 9, "kinetic_energy_and_motion": "O 90%"}, {"frequency_cm-1": 326, "symmetry": "B3g", "area_percent_of_strongest": 2, "kinetic_energy_and_motion": "O 84%, W 15%"}, {"frequency_cm-1": 327, "symmetry": "B2g", "area_percent_of_strongest": 4, "kinetic_energy_and_motion": "O 92%"}, {"frequency_cm-1": 353, "symmetry": "Ag", "area_percent_of_strongest": 4, "kinetic_energy_and_motion": "O 96%"}, {"frequency_cm-1": 379, "symmetry": "B1g", "area_percent_of_strongest": 2, "kinetic_energy_and_motion": "O 96%"}, {"frequency_cm-1": 385, "symmetry": "B3g", "area_percent_of_strongest": 1, "kinetic_energy_and_motion": "O 99%"}, {"frequency_cm-1": 404, "symmetry": "B1g", "area_percent_of_strongest": "<1", "kinetic_energy_and_motion": "O 91%"}, {"frequency_cm-1": 418, "symmetry": "B3g", "area_percent_of_strongest": 1, "kinetic_energy_and_motion": "O 100%"}, {"frequency_cm-1": 421, "symmetry": "Ag", "area_percent_of_strongest": 3, "kinetic_energy_and_motion": "O 100%"}, {"frequency_cm-1": 426, "symmetry": "B2g", "area_percent_of_strongest": "<1", "kinetic_energy_and_motion": "O 99%"}, {"frequency_cm-1": 529, "symmetry": "B2g", "area_percent_of_strongest": "<1", "kinetic_energy_and_motion": "O 92%; stretches W–O"}, {"frequency_cm-1": 637, "symmetry": "B3g", "area_percent_of_strongest": "<1", "kinetic_energy_and_motion": "O 94%; stretches W–O"}, {"frequency_cm-1": 665, "symmetry": "B2g", "area_percent_of_strongest": 8, "kinetic_energy_and_motion": "O 97%; stretches W–O"}, {"frequency_cm-1": 713, "symmetry": "Ag", "area_percent_of_strongest": 6, "kinetic_energy_and_motion": "O 97%; stretches W–O"}, {"frequency_cm-1": 729, "symmetry": "B1g", "area_percent_of_strongest": 2, "kinetic_energy_and_motion": "O 90%; stretches W–O"}, {"frequency_cm-1": 766, "symmetry": "Ag", "area_percent_of_strongest": 100, "kinetic_energy_and_motion": "O 100%; stretches W–O"}, {"frequency_cm-1": 813, "symmetry": "B1g", "area_percent_of_strongest": "<1", "kinetic_energy_and_motion": "O 90%; stretches W–O"}, {"frequency_cm-1": 974, "symmetry": "B3g", "area_percent_of_strongest": "<1", "kinetic_energy_and_motion": "O 98%; stretches W–O"}], "optical_modes_by_where_symmetry_allows_them": {"Raman": "8Ag + 9B1g + 10B2g + 9B3g", "infrared": "8B1u + 9B2u + 8B3u", "neither Raman nor infrared": "8Au"}, "mean_electronic_permittivity": 6.39}, "ground_state": {"method": "r²SCAN", "program": "dft", "energy_above_hull_meV_per_atom": 2, "magnetic_order": "none"}, "notes_on_the_results": {"notes": ["In the vibration at 766 cm⁻¹, with the largest move of an atom taken as 0.1 Å, the first-order changes of length include −0.06 to +0.10 Å for W–O (1.79 to 2.14 Å long, and changing most at 1.89) and −0.07 to −0.06 Å for Sn–O (2.18 to 2.37 Å long, and changing most at 2.18).", "With a least direct gap of only 1.58 eV in r²SCAN, the Raman strengths are rough, and in our test a gap of 1.2 eV gave ZnO the wrong strongest line. They grow fast as a gap narrows, so any error in the gap shows in them, and a laser of 2.33 eV that is near the real gap, or above it, gives other strengths, by resonance.", "The lowest frequency is too near zero to tell whether the crystal would distort, since for such a vibration a real one under 20 cm⁻¹ can't be told from an imaginary one.", "An imaginary mode, B2u at 11i cm⁻¹, isn't Raman-active, and so isn't among the lines.", "Its harmonic spectrum, by frozen waves, has a mode of 10i cm⁻¹ at Γ, so the crystal may distort at 0 K, and all of this is for the undistorted structure."]}, "run_times": {"this_property": ["r²SCAN DFPT Γ-point phonons, permittivity and Born charges with their ground state (24 atoms, 48 k-points, further k-points of its own for the field's response): 95 s on 16 vCPUs (AMD EPYC).", "r²SCAN DFPT Γ-point phonons with their ground state (24 atoms, 168 k-points): 4.8 min on 16 vCPUs (Intel Xeon).", "r²SCAN DFPT Raman tensors and χ⁽²⁾ with their ground state (24 atoms, 40 k-points, 90-point k-mesh for the density and further k-points of its own for the field's response): 3.9 min on 16 vCPUs (AMD EPYC).", "Together these used 2.7 vCPU-hours."]}}